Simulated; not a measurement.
{"formula": "WS2", "space_group": "P6_3/mmc", "property": "a dopant's or impurity's charge states, levels and formation energy", "of": {"defect": "interstitial K"}, "series": ["Guests between the atoms in WS2 (P6_3/mmc)", "K between the atoms in different crystals"], "results": {"r²SCAN+rVV10": {"method": {"name": "r²SCAN+rVV10 supercell at one k-point, searched from several starting structures in PBEsol, corrected for its size, and set against HSE06's band edges, with the energies of the states that are stable or nearly so from a larger supercell of 114 atoms at four k-points", "program": "VASP 6.6.1 for the supercells and the alignment of the band edges, and our DFT code for the host's permittivities, gap in HSE06 and competing phases, with our own scripts for the search, the relaxations and the size correction", "known_error": "As it's run here, against 10 measured levels of interstitials (all in Si or Ge), this method was 0.08 eV off on average, or 7% of the gap (18% at worst), where guessing mid-gap is 27% off. Any that it didn't find in the gap (2) count as at its edge. That passed our mark. The tests of the method as it's run here weren't blind: the calculation, and our rules for which values count, were refined after results on those cases had been seen, though nothing was fitted to them. Formation energies were checked only for 8 interstitial 3d metals in Si, and were 0.43 eV (16%) from measured ones on average, and mostly too low.", "formation_energies": "They are VASP's, all raised by 0.01 eV, which is our DFT code's difference from it on single points at a charge of +1, each with its own elements. That is because VASP's PAW files here are lighter."}, "values": {"host_band_gap_in_HSE06_eV": 1.58, "stable_charges": [1, 0], "transition_levels": [{"charges": "+1/0", "rests_on": "a hydrogen-like model with r²SCAN's band mass", "above_valence_band_eV": 1.5, "below_conduction_band_eV": 0.08, "kind": "shallow donor"}], "formation_energy_with_fermi_level_at_valence_band_top_eV": {"+1": 1.66, "0": 3.16}, "formation_energy_with_fermi_level_in_mid_gap_eV": 2.45, "growth_for_these_energies": {"favours_the_defect": "most", "chemical_potentials_from_elements_at_0_K_eV": {"K": -1.25}, "in_equilibrium_with": ["elemental W", "solid K₃WS₄ (structure by analogy)"]}}, "bader_charges": {"method": "Bader's partition of r²SCAN+rVV10's density in our DFT code, on VASP's structures and spins, in units of e. They are usually much smaller than formal charges.", "by_the_cell's_charge": {"+1": {"guest": 0.75, "nearest_neighbours": [{"element": "S", "count": 6, "mean_charge": -0.81, "in_the_perfect_crystal": -0.73}]}}}, "second_code": {"method": "Our DFT code repeated the stable states in r²SCAN+rVV10 as single points on VASP's structures and spins, with its own PAW files and its own energies of the elements. It then searched each for a lower electronic state, with the spin free and the atoms held. The structures, the band edges, any change in a larger supercell and any hydrogen-like estimate are taken from the first calculation, so those aren't checked.", "formation_energy_from_the_elements_in_mid_gap": {"VASP_eV": 1.18, "dft_eV": 1.2, "difference_as_percent": 1.3}, "search_by_charge": {"+1": "It found no state more than 0.05 eV lower."}}}, "HSE06": {"method": {"name": "HSE06 supercell at one k-point, with the atoms relaxed from where r²SCAN+rVV10 left them after a search in PBEsol, and corrected for its size, with r²SCAN+rVV10's changes of energy in a larger supercell of 114 atoms at four k-points", "program": "Our DFT code, after the semilocal runs in VASP 6.6.1, with our own scripts for the search, the relaxations and the size correction", "known_error": "As it's run here, against 9 measured levels of interstitials (all in Si or Ge), this method was 0.13 eV off on average, or 12% of the gap (28% at worst), where guessing mid-gap is 26% off. Any that it didn't find in the gap (2) count as at its edge. That missed our pass mark, since it lacked over a fifth of the levels. It gave no value for 1 more. The tests of the method as it's run here weren't blind: the calculation, and our rules for which values count, were refined after results on those cases had been seen, though nothing was fitted to them."}, "values": {"host_band_gap_eV": 1.59, "stable_charges": [1, 0], "transition_levels": [{"charges": "+1/0", "rests_on": "a hydrogen-like model with r²SCAN's band mass", "above_valence_band_eV": 1.51, "below_conduction_band_eV": 0.08, "kind": "shallow donor"}]}}, "DD-RSH-CAM": {"method": {"name": "DD-RSH-CAM supercell at one k-point, with the atoms relaxed from where r²SCAN+rVV10 left them after a search in PBEsol, and corrected for its size, with r²SCAN+rVV10's changes of energy in a larger supercell of 114 atoms at four k-points", "program": "Our DFT code, after the semilocal runs in VASP 6.6.1, with our own scripts for the search, the relaxations and the size correction", "known_error": "As it's run here, against 9 measured levels of interstitials (all in Si or Ge), this method was 0.23 eV off on average, or 20% of the gap (54% at worst), and mostly too high, where guessing mid-gap is 26% off. Any that it didn't find in the gap (2) count as at its edge. That missed our pass mark, since it lacked over a fifth of the levels. It gave no value for 1 more. The tests of the method as it's run here weren't blind: the calculation, and our rules for which values count, were refined after results on those cases had been seen, though nothing was fitted to them."}, "values": {"host_band_gap_eV": 1.62, "stable_charges": [1, 0], "transition_levels": [{"charges": "+1/0", "rests_on": "a hydrogen-like model with r²SCAN's band mass", "above_valence_band_eV": 1.54, "below_conduction_band_eV": 0.08, "kind": "shallow donor"}]}}}, "agreement": "The functionals r²SCAN+rVV10, HSE06 and DD-RSH-CAM agree that this defect can turn positive (a donor level), and that it is stable at a charge of +1 and 0. A level counts here however deep it is, and needn't dope the crystal. The one level that can be compared is (+1/0): r²SCAN+rVV10, HSE06 and DD-RSH-CAM make it shallow by the same hydrogen-like model, and differ by under 1% of the gap. These results aren't independent: the hybrids start from r²SCAN+rVV10's structures and spins, or from each other's, and try no other charge, and r²SCAN+rVV10 takes HSE06's band edges.", "formation_energy_from_the_elements_in_mid_gap": {"about": "The guest comes from its element at 0 K, and any atom that it replaces returns to its own, so no compound limits their chemical potentials. The Fermi level is in the middle of HSE06's gap, and each method has its own lowest charge there. The elements have r²SCAN's structures and magnetic orders in each method, but for weak moments and moves worth under 0.05 eV, and any change that r²SCAN found in a larger supercell is added in each. Unless it's noted otherwise, the r²SCAN and rev-vdW-DF2 values are VASP's, shifted by our DFT code's difference from it on single points in r²SCAN. The HSE06 value comes from the same code and supercells as its levels, with no dispersion forces. The rev-vdW-DF2 value comes from single points in VASP on r²SCAN's structures and spins, at each charge within 0.5 eV of the lowest in r²SCAN. HSE06's and rev-vdW-DF2's formation energies haven't been checked against measurements.", "r²SCAN+rVV10": {"program": "VASP, shifted towards our DFT code", "charge": 1, "energy_eV": 1.2}, "HSE06": {"program": "our DFT code", "charge": 1, "energy_eV": 1.56, "by_charge_with_fermi_level_at_valence_band_top_eV": {"+1": 0.77}}, "rev-vdW-DF2": {"program": "VASP, shifted towards our DFT code", "charge": 1, "energy_eV": 1.27}, "agreement": {"on_the_sign": "they agree", "spread_eV": 0.36, "spread_as_percent_of_the_mean_size": 27}}, "explaining_quantities": {"about": "These are for the first supercell, and the charges that came out stable, except those whose energy is only an estimate. Each functional relaxes from the last one's structure, and stops once it's predicted to gain under 8 meV more (16 in r²SCAN, after its first step), so distances may be a few hundredths of an Å off its own minimum, or still the last one's. One k-point can split bonds that should be equal, by as much as 6% for a soft centre in a narrow gap, and so a splitting of that size doesn't show a real distortion. A guest's move off its site may be false too. Orbitals are Kohn–Sham ones at the supercell's one k-point, which misses the band edges, and count from that functional's own valence-band top with no correction for the cell's charge, so they aren't transition levels. The nearest atoms needn't all be bonded.", "host_band_edges_on_r²SCAN+rVV10's_structure_with_the_mean_potentials_aligned": {"r²SCAN+rVV10": {"valence_band_top_eV": 0.0, "conduction_band_bottom_eV": 1.15}, "HSE06": {"valence_band_top_eV": -0.25, "conduction_band_bottom_eV": 1.33}}, "host_static_permittivity_in_r²SCAN_principal_values": [5.4, 13.3, 13.3], "r²SCAN+rVV10": {"moments_and_shares": "within VASP's atomic spheres", "by_charge": {"+1": {"nearest_atoms_Å": {"S": [2.65, 2.65, 2.65, 2.66, 2.66, 2.66]}, "largest_move_of_a_host_atom_Å": 0.28, "the_cell's_moment_μB": 0, "highest_filled_orbital": {"eV": -0.28, "percent_on_the_guest": 0}, "lowest_empty_orbital": {"eV": 1.47, "percent_on_the_guest": 0}}}}, "HSE06": {"moments_and_shares": "Hirshfeld's and Voronoi's, in our DFT code", "by_charge": {"+1": {"nearest_atoms_Å": {"S": [2.65, 2.65, 2.66, 2.66, 2.66, 2.66]}, "largest_move_of_a_host_atom_Å": 0.27, "the_cell's_moment_μB": 0, "highest_filled_orbital": {"eV": -0.32, "percent_on_the_guest": 0}, "lowest_empty_orbital": {"eV": 1.93, "percent_on_the_guest": 0}}}}, "DD-RSH-CAM": {"moments_and_shares": "Hirshfeld's and Voronoi's, in our DFT code", "by_charge": {"+1": {"nearest_atoms_Å": {"S": [2.65, 2.65, 2.66, 2.66, 2.66, 2.66]}, "largest_move_of_a_host_atom_Å": 0.27, "the_cell's_moment_μB": 0, "highest_filled_orbital": {"eV": -0.31, "percent_on_the_guest": 0}, "lowest_empty_orbital": {"eV": 1.97, "percent_on_the_guest": 0}}}}}, "structure": {"host": {"relaxed_in": "r²SCAN+rVV10", "relaxed_by": "our DFT code", "cell": {"a": 3.17, "c": 12.494}, "sites": [["W", "2c", "1/3", "2/3", 0.25], ["S", "4f", "1/3", "2/3", 0.6249]], "starting_structure": "a measured one from the Crystallography Open Database"}, "defect_in_r²SCAN+rVV10": {"supercell_vectors_Å": [[9.511, 0.0, 0.0], [4.756, 8.237, 0.0], [0.0, 0.0, 12.494]], "the_16_nearest_atoms_from_the_guest_by_charge_Å": {"+1": [["S", 0.0, -1.93, 1.82], ["S", 0.0, 1.93, -1.83], ["S", -1.67, 0.97, 1.82], ["S", 1.67, -0.97, -1.82], ["S", -1.67, -0.97, -1.82], ["S", 1.68, 0.97, 1.82], ["W", -1.59, 0.92, -3.31], ["W", 0.0, 1.84, 3.31], ["W", 1.6, -0.92, 3.31], ["W", 0.0, -1.84, -3.31], ["W", -1.6, -0.92, 3.31], ["W", 1.6, 0.92, -3.31], ["S", -3.16, -1.82, 1.72], ["S", -3.16, 1.82, -1.72], ["S", 3.17, 1.82, -1.72], ["S", 3.17, -1.82, 1.72]]}}}, "notes": {"on all the methods": ["Charges from +1 to −1 were calculated, in a supercell of 54 atoms whose images lie 9.5 Å apart. There, at one mean-value k-point, away from Γ, VASP relaxed twelve defect structures with PBEsol, and then, with r²SCAN+rVV10, the best at each charge that the defect held. A relaxation stops, often at its first step in the second functional, once it is predicted to gain under 4 meV more in the first or 8 meV in the second (16 after its first step), and that gain is counted. One that runs out of steps may have up to 50 meV left. The size correction (after Kumagai and Oba) uses a static permittivity of 5.4 to 13.3 by axis. That correction takes the crystal as uniform, and served for the search's comparisons of sites, structures and spins in PBEsol and r²SCAN+rVV10, and for relaxation energies. For the formation energies and levels it was then replaced, in each functional and supercell, by a like correction for a Gaussian charge in a stack of dielectric slabs, one for each layer, with 0.8 Å of vacuum between them and the same overall permittivities. That includes a dipole across the nearest gap between layers, whose size was matched to the far atoms' potentials. None of the tests against measurements used the slabs. Of the structures in PBEsol, 4 began from random places, at a charge of +1. Where PBEsol left other forms near the best there, the lowest few were relaxed in r²SCAN+rVV10 too. That stage found no clearly lower state that is counted.", "At a charge of +1, it has 6 S at 2.66 Å.", "At a charge of +1 and −1 at least one starting structure didn't settle, or moved atoms too far out for this cell, and is left out. Each layer's mean position in its plane was held, since in a supercell one defect can make whole layers slide, as it couldn't in a large crystal.", "Only its likeliest places and some random ones were calculated, so a lower one may have been missed.", "A guest that takes a host atom's site, and leaves that atom between the others, can count as this defect too, but the search often misses such forms. The values aren't compared with those of the two as separate defects, which may cost less.", "Only the nearest neighbours are listed, so longer bonds may be left out.", "Every value leaves out spin–orbit coupling, which in r²SCAN+rVV10 narrows the host's gap by 0.05 eV (4%).", "The host was relaxed with its symmetry kept. On a coarser k-mesh that both codes took, VASP's gap with the supercell's PAW files differs from our DFT code's in HSE06 by +0.033 eV (+2.1%), and in DD-RSH-CAM by +0.042 eV (+2.6%). The conduction-band bottom is set by our DFT code's gap, so depths below it from VASP's cells would change by as much against VASP's own.", "DD-RSH-CAM's share of exact exchange comes from the electronic permittivity in r²SCAN, and wasn't made self-consistent. Fitted to the screening in the random-phase approximation on r²SCAN's bands, its inverse range is 1.40 Å⁻¹.", "The search can still miss a lower structure. In 91 settled defects of a random sample, twelve further random starting structures at each charge that they held lowered the least energy at some Fermi level by over 0.1 eV in 11, in r²SCAN's first supercell. The median of those falls was 0.4 eV (17% of the gap), and the largest 1.9 eV. Counting unstable charges too, 27 of 424 states fell by over 0.1 eV. This record's values include no such further random structures.", "To scale any error here, 0.1 eV is 6.3% of this crystal's gap in HSE06. The tests and other runs of ours that the methods' notes cite mostly used earlier builds of the programs."], "on r²SCAN+rVV10": ["Aligned by the mean electrostatic potential, HSE06's valence-band top lies 0.25 eV below r²SCAN+rVV10's, and its conduction-band bottom 0.19 eV above r²SCAN+rVV10's, whose gap is 1.15 eV with the supercell's settings. Unless it is said below, a deep level stays put while those edges move, so its depth changes by that edge's shift.", "With r²SCAN+rVV10, VASP also relaxed the states that are stable or nearly so in a larger supercell, of 114 atoms whose images lie 13.8 Å apart, and corrected them likewise. That changed their energies by +0.15 eV at +1. In that cell they and the perfect crystal were last relaxed with four k-points in place of one, which by itself changed their energies by up to 0.01 eV. The results include those changes, while the structures are the first cell's. Any other charge takes the change of the nearest one that was repeated. Counting from the valence-band top, the first cell alone gave (+1/0) shallow, about 0.076 eV from the conduction-band bottom by a hydrogen-like model. A still larger cell might move the formation energy by up to as much again, either way.", "The level (+1/0) is shallow: no deeper state of its electron was found by a search that began in PBEsol, and a hydrogen-like model with a calculated band mass of 0.54 free-electron masses binds it by roughly 0.076 eV.", "From its element at 0 K, whatever else that would form, it costs 1.25 eV less.", "The supercell's shape and volume were held, and the strain around this K reaches its images, so the formation energies may be too high or too low.", "The chemical potentials rest on energies at 0 K in r²SCAN+rVV10, by our DFT code, of the elements, the host and any competing phases, each relaxed within its symmetry and searched for lower magnetic states in small cells. Those phases were picked from lists of known and predicted crystals by earlier calculations and learned potentials' estimates, so one may have been missed. Unmeasured cells that seem to be only the host with a little of the guest weren't counted.", "The potentials depend on a compound of which our lists have no measured structure. If it isn't really so stable, the defect would usually cost less."], "on HSE06": ["Our DFT code then relaxed the perfect cell and two of the defect's structures in HSE06, on the same lattice but without dispersion forces. The perfect cell's atoms moved by up to 0.01 Å, which gained 0.04 eV, and the defect's structures were given the same moves beforehand. The valence-band top and the gap of 1.59 eV are HSE06's by our DFT code for the crystal's own cell, whose atoms were relaxed likewise, but on a k-mesh and with its symmetry kept. That widened the gap by 0.01 eV.", "At each structure's end our DFT code searched for a lower electronic state, with the net spin free. The atoms were held in that search, so it can miss a state that is lower only once they have moved. For the states that count it found none more than 0.03 eV lower.", "With r²SCAN+rVV10, VASP also relaxed the states that are stable or nearly so in a larger supercell, of 114 atoms whose images lie 13.8 Å apart, and corrected them likewise. That changed their energies by +0.15 eV at +1. In that cell they and the perfect crystal were last relaxed with four k-points in place of one, which by itself changed their energies by up to 0.01 eV. HSE06 wasn't run in that cell, and its energies at those charges are given the same changes. Any other charge takes the change of the nearest one that was repeated.", "As the Fermi level rises through the gap, the defect's charge goes from +1 to 0. (+1/0) is shallow: no deeper state of its electron was found, and a hydrogen-like model with a calculated band mass of 0.54 free-electron masses binds it by roughly 0.076 eV. No negative state was found to be stable in the gap.", "Counting from the valence-band top, the study from r²SCAN+rVV10's energies, in HSE06's gap of 1.58 eV on r²SCAN's structure, has (+1/0) shallow, about 0.076 eV from the conduction-band bottom by a hydrogen-like model.", "In HSE06 some of the charge is in a band at a charge of 0, so that state is left out.", "The defect's own relaxation in HSE06 gained 0.01 eV at +1.", "These further numbers aren't settled. A state at a charge of 0 isn't counted, since some of the charge is in a band. If it is counted, then by HSE06's own states, at +1 and 0, (+1/0) lies 0.03 eV inside the conduction band. The energy of so spread an electron depends on the cell. At its one k-point, the perfect crystal's lowest empty level lies 0.40 eV above the conduction-band bottom, and the electron gains up to 0.13 eV by exchange with itself.", "A shallow level's depth isn't the hybrid's own, since the model takes the mass and permittivity that the study in r²SCAN used."], "on DD-RSH-CAM": ["Our DFT code then relaxed the perfect cell and two of the defect's structures in DD-RSH-CAM, on the same lattice but without dispersion forces. The perfect cell's atoms moved by up to 0.01 Å, which gained 0.03 eV, and the defect's structures were given the same moves beforehand. The valence-band top and the gap of 1.62 eV are DD-RSH-CAM's by our DFT code for the crystal's own cell, whose atoms were relaxed likewise, but on a k-mesh and with its symmetry kept. That widened the gap by 0.01 eV. DD-RSH-CAM's share of exact exchange falls from 100% at short range to 9% at long range, which is the inverse of the crystal's electronic permittivity, and is half way between at 0.3 Å. Where a band edge is made of d levels whose shell isn't full, DD-RSH-CAM's gap can be far too wide: by 1 to 3 eV in the monoxides from MnO to NiO (Liu et al., 2020, J. Phys.: Condens. Matter 32, 015502). In our tests it is 0.7 eV too wide in TiO₂, whose shell is empty, and in LiCoO₂, whose cobalt has no moment, it is 6.5 eV where HSE06 gives 4.2.", "At each structure's end our DFT code searched for a lower electronic state, with the net spin free. The atoms were held in that search, so it can miss a state that is lower only once they have moved. For the states that count it found none more than 0.03 eV lower.", "With r²SCAN+rVV10, VASP also relaxed the states that are stable or nearly so in a larger supercell, of 114 atoms whose images lie 13.8 Å apart, and corrected them likewise. That changed their energies by +0.15 eV at +1. In that cell they and the perfect crystal were last relaxed with four k-points in place of one, which by itself changed their energies by up to 0.01 eV. DD-RSH-CAM wasn't run in that cell, and its energies at those charges are given the same changes. Any other charge takes the change of the nearest one that was repeated.", "As the Fermi level rises through the gap, the defect's charge goes from +1 to 0. (+1/0) is shallow: no deeper state of its electron was found, and a hydrogen-like model with a calculated band mass of 0.54 free-electron masses binds it by roughly 0.076 eV. No negative state was found to be stable in the gap.", "Counting from the valence-band top, the study from r²SCAN+rVV10's energies, in HSE06's gap of 1.6 eV, has (+1/0) shallow, about 0.076 eV from the conduction-band bottom by a hydrogen-like model.", "In DD-RSH-CAM some of the charge is in a band at a charge of 0, so that state is left out.", "The defect's own relaxation in DD-RSH-CAM gained 0.00 eV at +1.", "These further numbers aren't settled. A state at a charge of 0 isn't counted, since some of the charge is in a band. If it is counted, then by DD-RSH-CAM's own states, at +1 and 0, (+1/0) lies 0.01 eV below the conduction-band bottom. The energy of so spread an electron depends on the cell. At its one k-point, the perfect crystal's lowest empty level lies 0.42 eV above the conduction-band bottom, and the electron gains up to 0.18 eV by exchange with itself.", "A shallow level's depth isn't the hybrid's own, since the model takes the mass and permittivity that the study in r²SCAN used."]}, "run_times": ["HSE06 single point, with a search for lower states, in our DFT code (54 atoms): 169 s on 8 vCPUs (AMD EPYC).", "HSE06 relaxation, with a search for lower states, in our DFT code (54 atoms): 97 s on 8 vCPUs (AMD EPYC).", "HSE06 band edges of the host in our DFT code (6 atoms): 5 s on 16 vCPUs (AMD EPYC).", "HSE06 relaxation of the host's own cell in our DFT code (6 atoms): 15 s on 8 vCPUs (AMD EPYC).", "HSE06 band edges of the host in our DFT code (6 atoms): 19 s on 8 vCPUs (AMD EPYC).", "HSE06 relaxation, with a search for lower states, in our DFT code, 2 runs (55 atoms): 20 to 28 s each on one H200.", "DD-RSH-CAM single point, with a search for lower states, in our DFT code (54 atoms): 373 s on 8 vCPUs (AMD EPYC).", "DD-RSH-CAM relaxation, with a search for lower states, in our DFT code (54 atoms): 121 s on 8 vCPUs (AMD EPYC).", "DD-RSH-CAM band edges of the host in our DFT code (6 atoms): 8 s on 16 vCPUs (AMD EPYC).", "DD-RSH-CAM relaxation of the host's own cell in our DFT code (6 atoms): 13 s on 8 vCPUs (AMD EPYC).", "DD-RSH-CAM band edges of the host in our DFT code (6 atoms): 12 s on 8 vCPUs (AMD EPYC).", "DD-RSH-CAM relaxation, with a search for lower states, in our DFT code, 2 runs (55 atoms): 33 to 48 s each on one H200.", "HSE06 single point of a reference in our DFT code (1 atoms): 21 s on 8 vCPUs (Intel Xeon).", "r²SCAN+rVV10 single point, with a search for lower states, in our DFT code, 2 runs (54 to 55 atoms): 24 to 45 s each on 8 vCPUs (AMD EPYC, Intel Xeon).", "r²SCAN+rVV10 single point of a reference in our DFT code (1 atoms): 5 s on 8 vCPUs (Intel Xeon)."]}